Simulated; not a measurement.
{"formula": "MoCrMn", "space_group": "Imma", "property": "optical response and colour of a metal", "method": {"name": "r²SCAN", "program": "dft", "known_error": "In our tests on 21 metals, its reflectance near 633 nm missed the measured one by 4 percentage points in the median, but by 19 to 28 in copper, TiN and AuAl₂, and in an earlier test by 38 in VN."}, "notes": ["The spectrum is that of independent particles, without local fields or spin–orbit coupling. The free electrons' damping isn't calculated, but taken as 0.1 eV. The transitions between bands are smeared by 0.1 eV, and their lifetimes, which would smooth peaks and dips, are left out.", "A reflectance is a flat surface's at normal incidence, and the colour is that of its mirror reflection in daylight. They and ε are means over polarisations. The film is free-standing and has that mean ε, and the sunlight is AM1.5G. The sphere is far smaller than the wavelength, and a value for a range is a mean over photon energy.", "These are the figures of the magnetic order that is given, and can change much with that order. The plasma energy and colour can be far off if the moments are false.", "The lowest plasmon is taken as the first energy at which ε₁ rises through zero with an ε₂ under 2, or under 5 if that zero is sharp. The strongest peak of energy loss can lie far higher. Over 8 eV ε₁ often grazes zero, so the plasmon can be many eV wide, and another zero could have counted. Its energy hasn't been tested against measurement.", "The remaining notes are on the crystal's structure and ground state.", "r²SCAN puts the magnetic metals Cr, Fe and Co too low in energy beside many of their compounds, so one that has been made can seem unstable, most of all where that element is among its competing phases.", "r²SCAN can give a metal moments that are too large, or that the real one lacks, and can choose the wrong order."], "caution": "The crystal's structure or ground state is in some doubt; see the notes after the results.", "values": {"unscreened_plasma_energy_of_free_electrons_eV": 3.39, "least_unscreened_plasma_energy_over_polarisations_eV": 2.86, "polarisation_of_plasmon_and_onset": "along a", "lowest_plasmon_eV": 10.48, "interband_onset_eV": null, "reflectance_percent": {"450 nm": 60, "550 nm": 62, "633 nm": 61, "650 nm": 61}, "permittivity_at_633_nm": {"ε1": 5.6, "ε2": 37}, "interband_ε2": {"0.5 eV": 96, "0.75 eV": 59, "1 eV": 50, "1.25 eV": 42, "1.5 eV": 41, "2 eV": 37, "3 eV": 27, "5 eV": 12}, "colour_CIELAB": {"L*": 83, "a*": -1, "b*": 1, "C*": 1}, "sunlight_absorbed_by_an_opaque_piece_percent": 37, "daylight_through_a_10_nm_film_percent": 11, "width_of_hyperbolic_range_eV": 0.0, "absorption_of_a_small_sphere_in_water_um2_per_um3": {"400 to 700 nm": 8.1, "700 to 1350 nm": 3.1}, "mean_interband_ε2_from_800_to_2500_nm": 53}, "structure": {"cell": {"a": 4.721, "b": 4.929, "c": 6.713}, "sites": [["Mo", "4e", 0, 0.25, 0.626], ["Cr", "4c", 0.25, 0.25, 0.25], ["Mn", "4a", 0, 0, 0]], "relaxed_in": "r²SCAN", "starting_structure": "a calculated one from the Alexandria database"}, "ground_state": {"method": "r²SCAN", "program": "dft", "energy_above_hull_meV_per_atom": 226, "magnetic_order": "ferrimagnetic", "kind_of_order_is_decided_in_this_method": false}, "notes_on_the_results": {"notes": ["The free electrons' plasma energy is 3.39 eV (3.9 along a, 3.3 along b and 2.9 along c). The plasmon is given for light polarised along a, where the crystal conducts best. That polarisation's ε₁ first rises through zero at 0.73 eV, but with an ε₂ of 65 that is too damped to count as a plasmon. The lowest zero that is sharp, or has little loss, is the plasmon at 10.48 eV.", "For light polarised along a, the ε₂ of the transitions between bands is already over 1 at 0.3 eV, the lowest energy that is looked at, so no onset is given. A clear window, in which it stays under 1 just above the plasmon, is looked for only where the plasmon lies under 5 eV.", "At 633 nm, depending on the polarisation, it reflects 63% along a, 59% along b and 61% along c, a contrast of 3 points by the unrounded values.", "The absorption of a small sphere of it in water has no strong, clear peak between 0.5 and 5 eV, but rises to 28 μm² per μm³ by 5 eV. The sphere's plasmon needs ε₁ near −3.5 and a small ε₂.", "From 2.29 eV to 2.92 eV, ε₁ is negative for one polarisation and positive for another, and that is the widest of several such stretches. But to count as hyperbolic it has to be larger in size than ε₂ in both, and no such range is 0.05 eV wide. Within that stretch it comes nearest at 2.50 eV, where ε is −2.3 + 34i along a, 1.9 + 29i along b and −0.95 + 35i along c.", "The remaining notes are on the crystal's structure and ground state.", "The magnetic order is undecided, since the lowest states are too close to rank with confidence."]}, "run_times": {"this_property": ["r²SCAN single point with independent-particle optics (6 atoms, 1,152 k-points, 576-point k-mesh for the optics, 101 bands, k·p interpolation between the k-points, spin-polarised): 3.8 min on 4 vCPUs (Intel Xeon)."]}}